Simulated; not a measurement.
{"formula": "Sc6WO12", "space_group": "R-3", "property": "point defect", "of": {"defect": "Sc vacancy"}, "method": {"name": "HSE06 supercell at one k-point, with the atoms held where r²SCAN left them after a search in PBEsol, and corrected for its size", "program": "VASP 6.6.1, with our DFT code for the band gap and the permittivities, and pydefect 0.10.1 for the correction", "known_error": "This sort of defect wasn't checked systematically, but donors' levels deeper than 0.1 eV were 0.3 eV from measured ones on average, and anion vacancies' 0.5 eV."}, "notes": ["Charges from +3 to −3 were calculated, in a supercell of 114 atoms whose images lie 11.1 Å apart. There, at one mean-value k-point, away from Γ, VASP relaxed 69 defect structures with PBEsol, and then, with r²SCAN, the best at each charge that the defect held. A relaxation stops, often at its first step in the second functional, once it is predicted to gain under 4 meV more in the first or 8 meV in the second, and that gain is counted. One that runs out of steps may have up to 50 meV left. The size correction (after Kumagai and Oba) uses a static permittivity of 23 to 34 by axis.", "At a charge of −1 or above, the vacancy's holes can bond the anions around it in many ways. So further starting structures brought those anions together, or moved one towards the empty site. The most promising new structures, if any, were also relaxed in r²SCAN, and count where it finds them clearly lower. A still lower one isn't ruled out.", "Each charge's spin was chosen at a k-point that splits degenerate levels, and in PBEsol unless another came close there, so a higher one may be the true one. Only the nearest neighbours are listed, so longer bonds may be left out.", "In such a compound of W, HSE06's gap may be too wide as well as too narrow, and the levels' depths err with it.", "The remaining notes are on the crystal's structure and ground state.", "In a wide-gap oxide of Ti, V, Nb, Ta, Mo or W, the gap in r²SCAN is typically 0 to 15% below the measured edge of absorption, by our tests."], "caution": "Some of these results are doubtful; see the notes after them.", "values": {"host_band_gap_eV": 4.66, "stable_charges": null, "transition_levels": [{"charges": "+3/+1", "above_valence_band_eV": 1.11, "below_conduction_band_eV": 3.55}, {"charges": "+1/0", "above_valence_band_eV": 1.62, "below_conduction_band_eV": 3.04}, {"charges": "0/-3", "above_valence_band_eV": null, "below_conduction_band_eV": null}]}, "structure": {"cell": {"a": 9.242, "c": 8.728}, "sites": [["Sc", "18f", 0.0331, 0.2498, 0.639], ["W", "3a", 0, 0, 0], ["O", "18f", 0.0243, 0.1848, 0.8796], ["O", "18f", 0.0242, 0.2169, 0.3945]], "relaxed_in": "r²SCAN", "starting_structure": "a calculated one from the Materials Cloud three-dimensional crystals database, as copied in the data set Massive Atomic Diversity"}, "ground_state": {"method": "r²SCAN", "program": "our DFT code", "energy_above_hull_meV_per_atom": 0, "magnetic_order": "none"}, "notes_on_the_results": {"notes": ["VASP then ran HSE06 on eight of the defect's structures and on the perfect cell, with the atoms held. Those are the states that were stable in r²SCAN or might become so, and the hybrid hasn't tested any other charge. The valence-band top is the perfect cell's highest level, moved by r²SCAN's step from its k-point to the true top, and the gap of 4.7 eV is HSE06's by our DFT code. These values leave out spin–orbit coupling, which narrows the ground state's gap by 0.07 eV.", "The study in r²SCAN has these doubts. The closed shell at a charge of −1 came out unstable beside a stable open one, from whose structure it wasn't started. So a lower form or spin of it may have been missed, and its energy and levels aren't settled. With the Fermi level at the valence-band top, W on Sc's site and a distant vacancy of W together may cost less, so there this vacancy may turn into such a pair. The hybrid ran only on its structures, so a level beside a charge of −1 isn't settled here either.", "A hybrid can put a charge's structures and spins in another order than r²SCAN does, and tends to favour bonds between anions. So any other one that r²SCAN had relaxed was to be repeated too, if by r²SCAN's differences of energy it would come within 0.2 eV of being stable in HSE06, or within 0.8 eV where it has more such bonds than r²SCAN's choice. That added one run, at a charge of +3, but that changes none of the stable states.", "As the Fermi level rises through the gap, the defect's charge seems to go from +3 to +1, then 0, then −3. (+3/+1) lies 1.11 eV above the valence-band top and 3.55 eV below the conduction-band bottom. It takes more than one electron at once, but there the charge +2 lies 0.05 eV higher, so near that a negative U isn't shown. (+1/0) lies 1.62 eV above the valence-band top and 3.04 eV below the conduction-band bottom. (0/−3) isn't settled, and came out 1.78 eV above the valence-band top and 2.88 eV below the conduction-band bottom. It takes more than one electron at once (negative U), and there the charge −1 lies 0.12 eV higher and −2 lies 0.37 eV higher.", "Counting from the valence-band top, the study from r²SCAN's energies, in the same gap, has (+3/+2) at 0.93 eV; (+2/+1) at 1.16 eV; (+1/0) at 1.46 eV; (0/−3) at 1.62 eV. Not all of that study's levels are settled.", "At a charge of −3, its 6 nearest O (at first 2.04 to 2.21 Å away) move by up to 0.3 Å outwards. At a charge of 0, with one unpaired electron and 93% of the atoms' spin on two O, one O atom nearby moves 1.1 Å, and then has 1 O at 1.35 Å. At a charge of +1, one O atom nearby moves 1.8 Å, into the empty site, and then has 2 O at 1.47 Å. At a charge of +3, with two unpaired electrons and 91% of the atoms' spin on four O, one O atom nearby moves 1.0 Å, and then has 1 O at 1.35 Å, while one other O atom moves 1.0 Å, and 4 atoms have between them formed 2 O–O bonds of 1.34 Å.", "At a charge of +2, HSE06 leaves a force of 1.9 eV/Å, net of any in the perfect cell, on an atom of a localised state that misses being stable by 0.05 eV, so that state might gain up to some tenths of an eV by relaxing."]}, "run_times": {"this_property": ["Our DFT code, HSE06 single point with band energies (19 atoms, 3×3×3 k-mesh, bands at 6 k-points): 71 s on 16 vCPUs (AMD EPYC).", "Our DFT code, r²SCAN single point with band energies (19 atoms, 100 k-points, bands at 4 k-points): 12 s on 4 vCPUs (AMD EPYC).", "Our DFT code, r²SCAN DFPT Γ-point phonons, permittivity and Born charges with their ground state (19 atoms, 54 k-points, further k-points of its own for the field's response): 31 s on 16 vCPUs (AMD EPYC).", "pydefect, finite-size charge corrections, 93 runs: 2 to 6 s each on 4 vCPUs, summing to 4.0 min.", "Its runs, timed or not, include those on the perfect crystal, and the semilocal search for the defect's structures."]}}